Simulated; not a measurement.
{"formula": "HfTiO4", "space_group": "I4_1md", "property": "second-order optical susceptibility", "method": {"name": "r²SCAN perturbation theory to third order, for the electrons at low frequency with the ions held", "program": "The DFT code, with our own scripts for the figures over directions", "known_error": "In our tests on 17 crystals with gaps over 1.5 eV in r²SCAN, a main entry was typically 15% from the one measured with infrared light and at worst 3 times it, in NaNO₂, and small entries were far rougher."}, "notes": ["The response has local fields but no excitons, and keeps r²SCAN's own gap, which is about 2.8 eV on its k-mesh, though a mesh can miss the band edges.", "d is half of χ⁽²⁾, in Voigt's notation with x, y and z along a, b and c. Symmetry, and Kleinman's at low frequency, gives the entries that aren't listed, and all change sign in the inverted crystal.", "A powder's d is Kurtz and Perry's root mean square over orientations, which ignores phase matching. The largest d is a size, without its sign.", "Miller's ratio is the powder's d over the cube of the mean linear susceptibility.", "The values leave out spin–orbit coupling.", "The remaining notes are on the crystal's structure and ground state.", "The gap in r²SCAN is typically 20 to 30% too narrow, by our tests."], "values": {"powder_d_pm_per_V": 1.11, "largest_d_with_pump_and_harmonic_polarised_alike_pm_per_V": 2.72, "light_polarised_for_that_d": "along c", "d_pm_per_V": {"d33": 2.72, "d31": -0.31}, "refractive_indices_for_light_polarised": {"across c": 2.306, "along c": 2.463}, "miller_ratio_pm_per_V": 0.012}, "measured": ["Measured on HfTiO4 (orthorhombic, Pbcn): refractive index 2.2 (film, at 550 nm, annealed, XPS Hf:Ti 0.38:0.62).", "Measured on HfTiO4 (orthorhombic, Pbcn): refractive index 2.08 (film, at 550 nm, as deposited, XPS Hf:Ti 0.48:0.52)."], "structure": {"cell": {"a": 6.678, "c": 6.177}, "sites": [["Hf", "4a", 0, 0, 0], ["Ti", "4a", 0, 0, 0.4995], ["O", "8b", 0, 0.1923, 0.2641], ["O", "8b", 0, 0.1966, 0.7374]], "relaxed_in": "r²SCAN", "starting_structure": "a calculated one from the Alexandria database"}, "ground_state": {"method": "r²SCAN", "program": "dft", "energy_above_hull_meV_per_atom": 50, "magnetic_order": "none"}, "notes_on_the_results": {"notes": ["The remaining notes are on the crystal's structure and ground state.", "Another structure of this formula, one from the Materials Project in space group P1, lies 21 meV per atom below the crystal."]}, "run_times": {"this_property": ["r²SCAN DFPT Raman tensors and χ⁽²⁾ with their ground state (12 atoms, 4×4×4 k-mesh, 5×5×5 k-mesh for the density and further k-points of its own for the field's response): 42 s on 16 vCPUs (AMD EPYC)."]}}